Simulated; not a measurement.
{"step": "H in the N vacancy → the vacancy + H on a nearby anion, in a cell of charge +2", "site": "a vacancy of N", "place": "6.2 Å into the GaN from interface 2, the N face, (000-1), of GaN under HfO₂", "stack": "HfO₂ on GaN(0001)", "series": ["the step H in the N vacancy → the vacancy + H on a nearby anion, in a cell of charge +2, at the N vacancy of GaN in a stack of HfO₂ on GaN(0001), by its depth at interface 1, the Ga face, (0001), of GaN under HfO₂", "the step H in the N vacancy → the vacancy + H on a nearby anion, in a cell of charge +2, at the N vacancy of GaN in a stack of HfO₂ on GaN(0001), by its depth at interface 2, the N face, (000-1), of GaN under HfO₂"], "model": "The clean cell has 263 atoms and is 11.5 × 11.5 Å in the plane. It repeats 13 Å of GaN and 10 Å of amorphous HfO₂, with no vacuum. The cell is a periodic stack of 13 Å of GaN(0001), at its own r²SCAN lattice in the plane, and 10 Å of amorphous HfO₂, of about 9.7 g/cm³. The channel's two faces have 14 Ga–O, 12 N–Hf, 3 N–H and 1 Ga–H bonds. The film has just enough oxygen to close every shell. The learned potentials NEP89 and PET-MAD melted the film and cooled it over about 110 ps, with restraints that kept the faces' chosen bonds, the layers and a small dipole, and kept it from crystallising. It was chosen from several such quenches for a clean gap and a weak field in the channel, in r²SCAN. r²SCAN made and undid 12 defects in it, to let it settle, and relaxed its atoms and its period. A real interface has many local structures, and this is only one model.", "method": "Plane-wave PAW DFT in our DFT code, with waves that fade out about a cutoff of 510 eV and end at 561, the one k-point (¼, ¼, ¼) and 0.01 eV of Gaussian smearing. A model of springs sketched routes for this step, with its possible partners and the sides from which they meet. A learned potential followed those, and proposed 4 routes. The meta-GGA r²SCAN took a single point at each one's top, and relaxed the ends of each, with all atoms free in a fixed lattice. It ran a climbing-image nudged elastic band of five inner images on 3 of them, and the one with about the lowest top is given, with a preference for the named bonds and for low ends. The screened hybrid HSE06 then relaxed that route's ends and band again. The values in the double range-separated hybrid HISS are single points on HSE06's structures. A charge's periodic images are removed by this study's own solution of Komsa and Pasquarello's model for layered dielectrics. A band edge is the bulk's in the same functional, lined up by the potential in its layer. Every functional's start, top and end were solved with a search for lower electronic states. This is one step at one site of one model, and another mechanism can be lower. The energies have no vibrations, tunnelling or temperature.", "known_errors": "Against 10 measured activation energies of H₂'s reaction with dangling bonds and of the H's loss, with zero-point terms, HSE06 was 0.35 eV off on average (16% of their size). That missed our marks, but beat predicting no change between like cases. The others' mean misses were: HISS 0.36 eV (17%), r²SCAN 0.39 eV (18%). At the Si and Ge of a channel, its barriers counted from H₂ in the gas were on average 0.33 eV too low (21%), and its energies to free an H atom 0.48 eV too high (18%). Some of the measured barriers count from H₂ dissolved in the oxide, which could move that first error by 0.1 eV (6%) either way. Those are all in Si, SiGe, SiC or SiO₂, and no other material's, passivant's or step's energy was checked. In 162 cases drawn at random, a wider search from another seed found a top over 0.1 eV lower in r²SCAN for 11, by up to 1.05 eV (65% of its barrier). In 124 cases, VASP's r²SCAN barrier on the same structures differed by 0.01 eV on average (0.9%).", "notes": ["In HSE06 and r²SCAN the program warned that an end may lie above its minimum, which would make the barrier from it too low.", "In HSE06 and r²SCAN the top still has the start's bonds unstretched. They change between other images, where a top of their own wasn't climbed, and could be higher.", "In HSE06 the path dips at least 0.12 eV under its end on that side of the top, so the barrier from that dip is higher.", "In r²SCAN another route's end, with the products placed otherwise, lies 0.49 eV under this one's, so the barrier from there is that much higher."], "conventions": "The reaction energy is the end's less the start's. Each is this route's own local minimum, with the reactants or the products side by side, and their lowest form can lie well under it. Atoms keep their numbers in the clean stack, but for added ones and the site's own H, which follow those, and z runs across the layers. Each near atom is given in one periodic image, so a bond may cross the cell's edge. An IAO charge is an atom's charge in our DFT code's intrinsic atomic orbitals. This thin cell's gap is wider than the bulk's, so it can hold a carrier on atoms that it would leave in a thick layer.", "bonds_in_HSE06": {"broken": ["N37–Ga54"], "formed": ["N37–H264", "Ga54–H264"]}, "barrier_eV": {"HSE06": 2.26, "HISS": 2.5, "r²SCAN": 2.2}, "reverse_barrier_eV": {"HSE06": 0.86, "HISS": 0.93, "r²SCAN": 0.8}, "reaction_energy_eV": {"HSE06": 1.41, "HISS": 1.57, "r²SCAN": 1.4}, "agreement_of_the_functionals": {"spread_of_the_barrier": "0.30 eV, or 13% of HSE06's barrier", "all_give_the_reaction_energy_one_sign": true}, "paths": {"HSE06": {"distance_along_it_angstrom": [0.0, 1.02, 2.16, 2.89, 3.94, 4.85, 5.83], "uncorrected_energy_eV": [0.0, 0.28, 2.3, 1.28, 1.42, 1.44, 1.4], "lengths_angstrom": {"N37–Ga54": [1.95, 1.95, 1.99, 2.02, 2.1, 2.7, 2.67], "N37–H264": [3.35, 2.75, 1.51, 1.03, 1.03, 1.01, 1.01], "Ga49–H264": [2.66, 2.23, 1.98, 2.08, 2.07, 2.22, 2.26], "Ga54–H264": [3.95, 3.37, 2.56, 2.23, 2.04, 1.87, 1.89]}}, "r²SCAN": {"distance_along_it_angstrom": [0.0, 0.86, 1.91, 2.57, 3.31, 4.11, 4.93], "uncorrected_energy_eV": [0.0, 0.35, 2.22, 1.39, 1.49, 1.46, 1.4], "lengths_angstrom": {"N37–Ga54": [1.96, 1.96, 2.0, 2.03, 2.19, 2.74, 2.71], "N37–H264": [3.38, 2.63, 1.49, 1.04, 1.03, 1.01, 1.02], "Ga49–H264": [2.66, 2.01, 1.87, 2.07, 2.09, 2.23, 2.29], "Ga54–H264": [3.96, 3.25, 2.52, 2.24, 1.96, 1.85, 1.87]}}}, "hydrogen's_vibrations_in_r²SCAN": {"moving_atoms_with_all_others_held": ["H264"], "harmonic_modes_per_cm": {"start": [663, 743, 776], "top": ["1287i", 805, 1308], "end": [666, 919, 3342]}, "zero_point_energy_to_add_eV": {"barrier": {"H": -0.004, "D": -0.003}, "reverse_barrier": {"H": -0.174, "D": -0.123}, "reaction_energy": {"H": 0.17, "D": 0.12}}}, "rates": {"about": "Estimates as (kT/h) exp(−barrier/kT), with any zero-point term above, and with no entropy or tunnelling. They are for atoms that already lie as at that end, so the supply of a reactant isn't in them. A barrier under 0.15 eV has none, nor has a path with no top between its ends, or an end that is held or that lies over a dip. The isotope ratio is from the harmonic partition functions of the modes above. An error of 0.1 eV is a factor of 18 at 125 °C, and of 6 at 400 °C.", "forward at 125 °C": {"log10_per_second": {"HSE06": -15.6, "HISS": -18.7, "r²SCAN": -14.9}, "spread_in_decades": 3.8, "rate_over_that_with_D_for_every_moving_H": 1.2}, "forward at 400 °C": {"log10_per_second": {"HSE06": -3.7, "HISS": -5.5, "r²SCAN": -3.3}, "spread_in_decades": 2.2, "rate_over_that_with_D_for_every_moving_H": 1.3}, "reverse at 125 °C": {"log10_per_second": {"r²SCAN": 5.0}, "rate_over_that_with_D_for_every_moving_H": 4.7}, "reverse at 400 °C": {"log10_per_second": {"r²SCAN": 8.5}, "rate_over_that_with_D_for_every_moving_H": 2.6}}, "electrons_in_HSE06": {"gap of GaN, eV": 3.21, "start": {"iao_charges": {"H264": -0.17, "Ga78": 0.82, "Ga79": 0.81, "Ga82": 0.84, "Ga49": 0.88, "N37": -0.86}, "localised orbitals over the valence edge of GaN": [{"eV": 3.33, "spin": "both", "filling": 0.0, "largest_shares": {"H264": 0.13, "Ga82": 0.1, "Ga78": 0.1, "N69": 0.04}}]}, "top": {"iao_charges": {"H264": 0.13, "Ga78": 0.78, "Ga79": 0.76, "Ga82": 0.59, "Ga49": 0.86, "N37": -0.83}, "localised orbitals over the valence edge of GaN": [{"eV": -0.17, "spin": "both", "filling": 1.0, "largest_shares": {"H264": 0.15, "N37": 0.12, "Ga82": 0.09, "Ga79": 0.07}}, {"eV": 2.64, "spin": "both", "filling": 0.0, "largest_shares": {"H264": 0.16, "Ga78": 0.15, "Ga79": 0.13, "N37": 0.09}}]}, "end": {"iao_charges": {"H264": 0.26, "Ga78": 0.69, "Ga79": 0.69, "Ga82": 0.71, "Ga49": 0.73, "N37": -0.8}, "localised orbitals over the valence edge of GaN": [{"eV": -0.43, "spin": "both", "filling": 1.0, "largest_shares": {"Ga82": 0.11, "Ga78": 0.1, "Ga79": 0.1, "Ga49": 0.09}}, {"eV": 3.13, "spin": "both", "filling": 0.0, "largest_shares": {"Ga82": 0.2, "Ga49": 0.15, "Ga78": 0.07, "Ga79": 0.05}}]}}, "ends_in_HSE06": {"start": [{"atom": "H264", "bonds_angstrom": {}}, {"atom": "Ga78", "bonds_angstrom": {"N73": 1.895, "N63": 1.898, "N93": 1.908}, "bond_angles_degrees": [113.8, 114.0, 114.1]}, {"atom": "Ga79", "bonds_angstrom": {"N74": 1.894, "N65": 1.896, "N94": 1.901}, "bond_angles_degrees": [113.6, 113.8, 114.8]}, {"atom": "Ga82", "bonds_angstrom": {"N68": 1.887, "N69": 1.888, "N97": 1.896}, "bond_angles_degrees": [114.5, 114.6, 115.3]}, {"atom": "Ga49", "bonds_angstrom": {"N34": 1.866, "N33": 1.869, "N37": 1.877}, "bond_angles_degrees": [117.3, 119.4, 120.4]}, {"atom": "N37", "bonds_angstrom": {"Ga49": 1.877, "Ga53": 1.938, "Ga54": 1.953, "Ga22": 1.983}, "bond_angles_degrees": [94.1, 106.3, 107.4, 111.7, 116.1, 118.5]}], "end": [{"atom": "H264", "bonds_angstrom": {"N37": 1.014, "Ga54": 1.885}, "bond_angles_degrees": [131.9]}, {"atom": "Ga78", "bonds_angstrom": {"N73": 1.926, "N63": 1.93, "N93": 1.94}, "bond_angles_degrees": [110.6, 110.6, 110.7]}, {"atom": "Ga79", "bonds_angstrom": {"N74": 1.924, "N65": 1.925, "N94": 1.929}, "bond_angles_degrees": [109.6, 110.5, 111.4]}, {"atom": "Ga82", "bonds_angstrom": {"N68": 1.92, "N97": 1.929, "N69": 1.942}, "bond_angles_degrees": [108.3, 110.1, 110.8]}, {"atom": "Ga49", "bonds_angstrom": {"N33": 1.882, "N34": 1.899, "N37": 1.924}, "bond_angles_degrees": [106.3, 107.4, 116.8]}, {"atom": "N37", "bonds_angstrom": {"H264": 1.014, "Ga49": 1.924, "Ga53": 1.967, "Ga22": 2.001}, "bond_angles_degrees": [88.0, 95.7, 110.4, 111.6, 116.2, 131.4]}]}, "near_atoms_in_HSE06_angstrom": {"start": {"H264": [-1.04, -0.35, 1.26], "N37": [0.77, 0.18, -1.51], "Ga82": [0.96, 0.24, 1.75], "Ga49": [-1.03, -0.35, -1.4], "Ga53": [2.08, -1.12, -0.92], "Ga54": [1.25, 1.99, -0.95], "N69": [1.23, 1.96, 1.02], "N68": [2.09, -1.09, 1.03], "N34": [-2.33, 0.97, -1.65], "N33": [-1.47, -2.15, -1.58], "Ga79": [-2.43, 1.04, 1.75], "Ga78": [-1.47, -2.26, 1.74], "Ga50": [-1.82, 2.71, -0.93], "N65": [-1.84, 2.69, 1.04], "Ga48": [-0.11, -3.39, -0.95], "Ga22": [0.79, 0.19, -3.49], "N38": [-0.08, 3.23, -1.58], "N36": [1.63, -2.87, -1.61], "N97": [0.77, 0.18, 3.63], "N4": [-0.97, -0.41, -4.13], "N74": [-4.06, 0.43, 1.01], "N42": [3.01, 2.53, -1.54], "N73": [-3.2, -2.62, 1.03], "Ga59": [-4.08, 0.45, -0.97], "Ga58": [-3.23, -2.65, -0.94], "N94": [-2.32, 0.94, 3.64], "Ga109": [-0.99, -0.33, 4.29], "N93": [-1.43, -2.11, 3.64], "Ga19": [-2.28, 1.02, -3.72], "Ga18": [-1.57, -2.22, -3.6], "N9": [1.36, 1.92, -4.11], "Ga23": [-0.01, 3.16, -3.59]}, "top, those over 0.1 Å from the start": {"H264": [0.0, 0.0, 0.0], "N37": [0.69, 0.18, -1.33], "Ga82": [0.8, 0.21, 1.69], "Ga49": [-1.15, -0.36, -1.57], "N4": [-0.98, -0.38, -4.01]}, "end, those over 0.1 Å from the start": {"H264": [0.5, 0.98, -1.62], "N37": [0.63, -0.02, -1.62], "Ga82": [0.79, 0.19, 1.69], "Ga49": [-1.14, -0.45, -0.99], "Ga54": [1.41, 2.38, -0.74], "Ga79": [-2.33, 0.93, 1.71], "Ga78": [-1.45, -2.14, 1.68], "Ga22": [0.71, 0.05, -3.61], "N4": [-1.02, -0.47, -4.27], "N9": [1.34, 1.83, -4.05]}}, "other_routes_in_r²SCAN": ["Its top lies 0.05 eV over the given one's.", "Its top lies 0.06 eV over the given one's."], "run_times": ["r²SCAN relaxation in our DFT code (263 atoms): 176 s on 16 vCPUs (AMD EPYC).", "r²SCAN single point with a search for lower states in our DFT code, 4 runs (263 atoms): 180 to 1,867 s each on 32 vCPUs (AMD EPYC, Intel Xeon).", "sketches of the reaction's routes from a model of springs: 6 s on 2 vCPUs (AMD EPYC).", "searches for saddles and their ends with a learned potential, and not DFT (263 atoms): 62 s on one shared H100.", "r²SCAN single point in our DFT code, 4 runs (263 atoms): 67 to 147 s each on 16 vCPUs (AMD EPYC, AMD EPYC 9755, Intel Xeon).", "r²SCAN relaxation of a reaction's end in our DFT code, 8 runs (263 atoms): 163 to 355 s each on 16 vCPUs (AMD EPYC, Intel Xeon, Intel Xeon 6975P-C).", "r²SCAN elastic band in our DFT code, 3 runs (263 atoms): 588 to 1,139 s each on 32 vCPUs (AMD EPYC).", "HSE06 relaxation in our DFT code (263 atoms): 33 s on one H200.", "HSE06 single point with a search for lower states in our DFT code (263 atoms): 1,140 s on 32 vCPUs (AMD EPYC).", "HSE06 relaxation of a reaction's end in our DFT code, 2 runs (263 atoms): 490 to 518 s each on 32 vCPUs (AMD EPYC 9755, Intel Xeon).", "HSE06 elastic band in our DFT code (263 atoms): 144 s on one H100.", "HSE06 single point with a search for lower states in our DFT code, 3 runs (263 atoms): 61 s each on one H100.", "HISS single point with a search for lower states in our DFT code, 3 runs (263 atoms): 76 to 82 s each on one H100.", "HISS single point with a search for lower states in our DFT code (263 atoms): 1,463 s on 32 vCPUs (AMD EPYC).", "r²SCAN displacements of hydrogen in our DFT code, 3 runs (263 atoms): 405 to 515 s each on 16 vCPUs (Intel Xeon)."]}